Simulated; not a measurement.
{"material": "amorphous SiO₂/largely crystalline HfO₂ with an oxide layer of 75% Gd and 25% V", "family": "dipole layers between amorphous silica and largely crystalline hafnia", "design": {"dopant": "V", "codopant": "Gd", "share": 75}, "added_cations_1e14_per_cm2": {"Gd": 5.44, "V": 1.81}, "method": "Learned potentials made this structure. NEP89 quenched the two films, and PET-MAD relaxed them, and then, with every mass set to 25 u, melted the middle of the stack at 5000 K, held it at 3200 K for 4.5 ps, cooled it to 1400 K in 9 ps and then to 100 K, and relaxed it. r²SCAN in VASP at 420 eV (PAW, Γ point, dipole correction) then relaxed it for up to 12 steps, towards 0.12 eV/Å. Atoms tagged 0 stayed where the potentials put them, and those tagged 2 moved as one body. A threshold shift is the vacuum step of a blank, which is the same stack with a layer of HfO₂, less this stack's. The learned potential is poor for open 4f shells, so it melted Y in place of Gd, and only the DFT relaxation tells the two apart. There Gd is trivalent, with its 4f electrons held in the core, so their levels are left out of the gap. Our DFT code has no PAW file of Eu, Gd or Yb with 4f in the core, so VASP calculated these cells. The undoped ones are our DFT code's.", "check_against_measurements": "This method missed its check: for six elements, differences between mean shifts were 0.32 V off, where 0.25 was allowed and predicting no change gives 0.44. That supports a large change's direction, and not its size. The other quantities are unchecked. Measured with Gd alone, in other stacks: about −0.35 V from a cap of unknown dose, though +0.11 V without the gate's silicon overlayer (Caraveo-Frescas et al., Applied Physics Letters, 2012). No measured shift was compared for V.", "limits": "There is no silicon channel, gate metal or fixed charge, and the layer was put at the interface by hand. The potentials have no explicit long-range electrostatics. PET-MAD's energies favour large dipoles more than r²SCAN's do, so it probably exaggerates differences between layers. The slab's free faces can set its gap. The melt's height is fixed by an assumed volume for each oxide, which the added thickness mostly repeats.", "note": "This is one small glass. Its step scatters from glass to glass by 0.6 to 1.2 V, depending on the layer, so only the mean of many is a prediction. A state's shares are of its weight inside VASP's PAW spheres, and another division would give other shares.", "zero_of_the_shifts": "The blank only adds HfO₂ to HfO₂, which should shift nothing, yet its vacuum step lies 0.26 ± 0.05 V from that of the stack with no layer, for an unknown cause. So the zero of these shifts is unsure by about that much, and those from the blank were mostly more negative than the measured ones.", "threshold_shift_of_all_cells_V": {"mean": -0.349, "standard_error": 0.066, "cells": 128, "mean_from_the_stack_with_no_layer": -0.084}, "r2SCAN": {"vacuum_step_hafnia_less_silica_eV": 0.261, "slab_gap_eV": 1.802, "highest_filled_state_shares": {"O": 0.94, "Si": 0.0, "Hf": 0.06, "Gd": 0.0, "V": 0.0}, "lowest_empty_state_shares": {"O": 0.16, "Si": 0.0, "Hf": 0.04, "Gd": 0.02, "V": 0.77}, "threshold_shift_V": -1.259, "largest_force_left_eV_per_angstrom": 0.073, "dopants": {"Gd": {"effective_coordination_number": 5.57, "oxygen_bond_angstrom": 2.296, "share_of_its_oxygens_on_Si": 0.29, "share_of_its_oxygens_on_Hf": 0.71}, "V": {"effective_coordination_number": 3.9, "oxygen_bond_angstrom": 1.714, "share_of_its_oxygens_on_Si": 0.25, "share_of_its_oxygens_on_Hf": 0.5}}, "Si_O_Si_bridges": 42, "oxygens_on_one_Si": 12, "O_O_bonds": 0}, "structure_from_the_learned_potentials": {"cell_angstrom": [10.5, 10.5, 30.0], "elements": "O O Si Si Si Si O Si O O O Si O O O O O O O O Si Si Si Si O O O O O O O Si O O O O O O Si O Si O O O Si Si Si Si O O Si Si Si O O O Si O O O O O O Si Si Si O O O O O O Hf O O O Hf O Hf O O Hf Hf O Hf O O O O Hf O Hf Hf O O O O O O O O O O O O O O O O Hf O O Hf Hf O Hf O O O O Hf Hf Hf O Hf Hf Hf Hf O O O O O O Hf O O O O Hf Hf O O Hf Gd Gd Gd V O O Gd O Gd O V O O O O O O O O O O Gd", "tags": "0100001111100111010100100100001000100110110110111110111110110001001100001121112222212221222111221122212121111112122221121212122112112221121121211111111111111111111111", "positions_angstrom": [[1.488, 1.186, 7.242], [3.799, 0.983, 10.765], [5.208, 3.607, 6.586], [2.001, 6.512, 8.807], [0.108, 1.765, 7.937], [2.524, 10.424, 7.016], [10.282, 3.186, 11.466], [9.641, 1.84, 17.606], [3.057, 5.139, 12.81], [3.191, 0.965, 13.52], [6.571, 2.075, 12.221], [10.142, 4.735, 8.237], [2.964, 9.984, 8.535], [9.119, 0.707, 10.611], [4.588, 9.121, 10.079], [2.437, 0.632, 16.455], [0.076, 7.246, 5.443], [9.359, 8.524, 10.7], [6.92, 10.474, 6.455], [5.211, 10.307, 12.676], [5.449, 0.636, 6.789], [6.545, 5.991, 6.728], [4.359, 5.465, 11.9], [3.738, 6.014, 6.451], [5.057, 3.62, 8.203], [6.589, 3.743, 10.181], [7.717, 6.801, 5.972], [5.443, 2.107, 6.109], [2.614, 6.814, 5.619], [1.752, 9.341, 6.084], [2.461, 7.254, 10.196], [5.653, 4.68, 9.266], [9.348, 0.839, 7.427], [1.266, 7.563, 7.811], [7.481, 0.031, 13.667], [9.539, 5.99, 7.416], [3.376, 6.123, 8.036], [2.916, 9.228, 11.99], [9.44, 4.519, 11.131], [9.103, 8.836, 6.558], [3.645, 0.168, 12.223], [0.552, 1.71, 9.502], [10.342, 3.314, 7.456], [0.688, 0.981, 12.316], [6.723, 3.643, 11.774], [9.23, 7.217, 6.372], [2.465, 4.756, 14.325], [6.696, 0.47, 12.355], [4.467, 5.185, 10.292], [9.166, 4.505, 9.524], [10.464, 1.601, 11.037], [4.172, 0.146, 9.414], [3.594, 8.166, 10.936], [8.133, 4.314, 12.099], [10.058, 5.986, 11.497], [10.395, 8.079, 13.105], [9.428, 7.436, 11.934], [7.96, 9.428, 8.652], [3.694, 5.057, 15.43], [7.083, 9.955, 11.138], [6.523, 4.466, 6.16], [3.907, 4.44, 6.023], [3.986, 0.092, 6.269], [8.437, 9.776, 10.21], [1.427, 7.761, 6.194], [8.323, 10.082, 7.225], [5.513, 4.462, 12.495], [4.538, 7.138, 11.89], [5.176, 6.732, 6.261], [1.083, 5.178, 8.847], [6.45, 5.825, 8.379], [5.37, 0.556, 8.408], [7.69, 2.516, 20.34], [1.587, 9.321, 18.722], [7.496, 4.282, 22.735], [2.456, 4.769, 20.815], [7.821, 7.535, 17.019], [3.964, 7.524, 19.784], [7.497, 8.062, 24.114], [0.501, 6.816, 22.533], [3.996, 4.287, 22.745], [5.747, 5.398, 23.018], [3.995, 8.065, 24.12], [9.837, 10.192, 14.966], [5.747, 0.154, 23.027], [0.497, 4.286, 22.744], [9.246, 1.517, 24.507], [9.076, 0.713, 20.809], [2.246, 1.521, 24.514], [3.996, 2.817, 24.138], [5.747, 1.519, 24.504], [4.255, 3.56, 20.645], [6.149, 5.687, 19.216], [9.68, 8.734, 20.178], [2.247, 9.214, 24.551], [2.246, 3.966, 24.557], [4.287, 9.884, 18.261], [3.87, 2.016, 19.301], [9.243, 3.962, 24.556], [0.499, 9.54, 22.734], [3.989, 1.568, 22.551], [5.482, 5.276, 20.989], [2.245, 6.771, 24.498], [0.779, 6.238, 19.366], [7.495, 1.564, 22.549], [9.183, 6.269, 17.864], [6.11, 3.943, 15.214], [1.275, 1.885, 19.468], [1.628, 8.879, 15.244], [5.206, 1.188, 18.001], [7.388, 7.377, 19.25], [3.984, 6.816, 22.534], [9.442, 6.795, 19.836], [0.498, 8.064, 24.119], [5.749, 9.21, 24.546], [2.247, 0.16, 23.032], [7.497, 9.536, 22.728], [2.473, 7.103, 17.33], [9.754, 7.616, 15.886], [3.995, 9.541, 22.734], [2.245, 2.363, 17.767], [0.496, 2.817, 24.139], [2.604, 9.21, 17.168], [9.248, 6.767, 24.486], [0.406, 0.013, 19.963], [9.246, 5.397, 23.018], [2.246, 5.404, 23.023], [3.906, 9.407, 20.329], [5.681, 10.056, 20.818], [5.75, 3.963, 24.557], [7.176, 4.121, 19.187], [2.262, 10.329, 20.955], [5.745, 6.77, 24.485], [0.498, 1.569, 22.552], [7.496, 2.815, 24.135], [5.89, 2.666, 21.035], [6.935, 1.231, 19.0], [9.245, 9.207, 24.544], [0.432, 2.324, 16.678], [7.669, 0.008, 15.757], [9.248, 0.154, 23.027], [6.187, 6.222, 17.034], [7.495, 6.81, 22.53], [2.798, 6.075, 19.126], [4.532, 2.291, 14.901], [6.374, 8.216, 13.333], [1.168, 1.245, 14.511], [0.022, 8.644, 14.76], [9.937, 0.365, 18.225], [1.743, 4.298, 18.064], [7.668, 9.689, 19.835], [7.943, 7.249, 12.466], [0.648, 5.896, 16.858], [4.166, 2.593, 16.932], [5.404, 5.392, 15.597], [8.441, 1.656, 16.519], [9.369, 2.864, 18.865], [7.668, 9.435, 17.56], [7.234, 8.446, 15.291], [5.8, 0.747, 16.002], [4.328, 4.781, 18.838], [2.364, 3.146, 14.513], [5.641, 6.438, 14.35], [1.175, 5.538, 14.788], [9.27, 5.103, 20.883], [0.504, 3.884, 20.174]]}, "structure_after_r2SCAN": {"cell_angstrom": [10.5, 10.5, 30.0], "elements": "O O Si Si Si Si O Si O O O Si O O O O O O O O Si Si Si Si O O O O O O O Si O O O O O O Si O Si O O O Si Si Si Si O O Si Si Si O O O Si O O O O O O Si Si Si O O O O O O Hf O O O Hf O Hf O O Hf Hf O Hf O O O O Hf O Hf Hf O O O O O O O O O O O O O O O O Hf O O Hf Hf O Hf O O O O Hf Hf Hf O Hf Hf Hf Hf O O O O O O Hf O O O O Hf Hf O O Hf Gd Gd Gd V O O Gd O Gd O V O O O O O O O O O O Gd", "tags": "0100001111100111010100100100001000100110110110111110111110110001001100001121112222212221222111221122212121111112122221121212122112112221121121211111111111111111111111", "positions_angstrom": [[1.488, 1.186, 7.242], [3.763, 0.997, 10.732], [5.208, 3.607, 6.586], [2.001, 6.512, 8.807], [0.108, 1.765, 7.937], [2.524, 10.424, 7.016], [10.307, 3.168, 11.448], [9.627, 1.904, 17.422], [3.038, 5.136, 12.694], [3.168, 0.918, 13.501], [6.547, 2.109, 12.142], [10.142, 4.735, 8.237], [2.964, 9.984, 8.535], [9.117, 0.724, 10.574], [4.598, 9.122, 10.052], [2.47, 0.673, 16.365], [0.076, 7.246, 5.443], [9.411, 8.53, 10.607], [6.92, 10.474, 6.455], [5.196, 10.356, 12.585], [5.449, 0.636, 6.789], [6.545, 5.991, 6.728], [4.361, 5.473, 11.855], [3.738, 6.014, 6.451], [5.057, 3.62, 8.203], [6.631, 3.779, 10.155], [7.717, 6.801, 5.972], [5.443, 2.107, 6.109], [2.614, 6.814, 5.619], [1.752, 9.341, 6.084], [2.453, 7.26, 10.179], [5.653, 4.68, 9.266], [9.348, 0.839, 7.427], [1.266, 7.563, 7.811], [7.455, 0.13, 13.614], [9.539, 5.99, 7.416], [3.376, 6.123, 8.036], [2.908, 9.219, 11.948], [9.476, 4.508, 11.116], [9.103, 8.836, 6.558], [3.608, 0.172, 12.187], [0.563, 1.718, 9.483], [10.342, 3.314, 7.456], [0.735, 0.923, 12.235], [6.75, 3.677, 11.75], [9.23, 7.217, 6.372], [2.44, 4.748, 14.203], [6.683, 0.512, 12.291], [4.454, 5.168, 10.255], [9.168, 4.478, 9.512], [10.483, 1.586, 11.012], [4.172, 0.146, 9.414], [3.593, 8.168, 10.906], [8.173, 4.311, 12.089], [10.107, 5.98, 11.408], [10.424, 8.086, 12.98], [9.465, 7.427, 11.83], [7.96, 9.428, 8.652], [3.632, 5.165, 15.31], [7.108, 9.943, 11.123], [6.523, 4.466, 6.16], [3.907, 4.44, 6.023], [3.986, 0.092, 6.269], [8.461, 9.778, 10.193], [1.427, 7.761, 6.194], [8.323, 10.082, 7.225], [5.534, 4.496, 12.442], [4.547, 7.138, 11.815], [5.176, 6.732, 6.261], [1.083, 5.178, 8.847], [6.45, 5.825, 8.379], [5.37, 0.556, 8.408], [7.684, 2.64, 20.09], [1.434, 9.325, 18.457], [7.498, 4.468, 22.483], [2.458, 4.908, 20.599], [7.806, 7.587, 16.86], [3.991, 7.539, 19.464], [7.499, 8.249, 23.862], [0.504, 7.002, 22.281], [3.999, 4.474, 22.493], [5.75, 5.584, 22.767], [3.997, 8.252, 23.868], [9.776, 10.217, 14.821], [5.749, 0.34, 22.775], [0.499, 4.473, 22.493], [9.249, 1.703, 24.255], [9.111, 0.808, 20.614], [2.248, 1.708, 24.262], [3.999, 3.004, 23.886], [5.749, 1.705, 24.253], [4.252, 3.675, 20.466], [6.106, 5.787, 18.998], [9.683, 8.773, 19.99], [2.249, 9.4, 24.299], [2.249, 4.152, 24.306], [4.2, 9.938, 18.207], [3.806, 2.13, 19.155], [9.245, 4.148, 24.304], [0.502, 9.727, 22.483], [3.991, 1.755, 22.3], [5.481, 5.387, 20.77], [2.247, 6.958, 24.246], [0.748, 6.275, 19.117], [7.497, 1.75, 22.297], [9.121, 6.278, 17.658], [6.087, 3.98, 15.11], [1.233, 1.9, 19.266], [1.634, 9.021, 15.081], [5.147, 1.216, 17.943], [7.381, 7.441, 19.039], [3.987, 7.003, 22.282], [9.432, 6.853, 19.598], [0.501, 8.25, 23.867], [5.751, 9.396, 24.294], [2.249, 0.346, 22.78], [7.499, 9.723, 22.476], [2.424, 7.136, 17.097], [9.75, 7.664, 15.744], [3.997, 9.727, 22.483], [2.263, 2.405, 17.63], [0.499, 3.003, 23.887], [2.604, 9.223, 17.043], [9.25, 6.953, 24.234], [0.403, 0.029, 19.752], [9.249, 5.584, 22.766], [2.248, 5.59, 22.771], [3.932, 9.344, 20.264], [5.653, 10.167, 20.608], [5.752, 4.15, 24.305], [7.157, 4.238, 18.965], [2.278, 10.341, 20.698], [5.747, 6.956, 24.233], [0.501, 1.755, 22.3], [7.499, 3.001, 23.883], [5.885, 2.773, 20.763], [6.936, 1.314, 18.795], [9.248, 9.393, 24.292], [0.442, 2.378, 16.519], [7.655, 0.057, 15.68], [9.25, 0.34, 22.776], [6.139, 6.324, 16.853], [7.497, 6.996, 22.279], [2.775, 6.104, 18.865], [4.582, 2.243, 14.796], [6.393, 8.246, 13.189], [1.15, 1.242, 14.501], [0.024, 8.691, 14.627], [9.87, 0.427, 18.051], [1.774, 4.326, 17.895], [7.677, 9.766, 19.681], [7.967, 7.224, 12.317], [0.575, 5.832, 16.675], [4.187, 2.623, 16.808], [5.356, 5.436, 15.47], [8.453, 1.739, 16.296], [9.346, 2.955, 18.654], [7.689, 9.473, 17.405], [7.236, 8.488, 15.144], [5.78, 0.713, 15.976], [4.326, 4.836, 18.625], [2.417, 3.146, 14.408], [5.62, 6.459, 14.189], [1.092, 5.48, 14.576], [9.249, 5.205, 20.669], [0.501, 3.915, 20.049]]}, "run_times": ["melt and quench of 2 cells with the learned potential PET-MAD, 64 runs (166 atoms): 2,123 to 7,068 s each on 4 vCPUs (AMD EPYC, Intel Xeon).", "r²SCAN relaxation in VASP, 128 runs (166 atoms): 1,186 to 7,533 s each on 16 vCPUs (AMD EPYC, Intel Xeon).", "HSE06 single point in VASP, 4 runs (166 atoms): 1,596 to 2,105 s each on 16 vCPUs (AMD EPYC)."]}